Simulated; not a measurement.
{"molecule": "Mn(CO)2", "what": "The cross section and rate for the ionisation of dicarbonylmanganese by electrons, with its polarisability, in the gas", "formula": "C2MnO2", "ligands": {"CO": "carbonyl"}, "about": "Each species is calculated as one molecule in vacuum, in its lowest form found. Molecules are chosen to fill series, and some have never been made.", "series": ["The ions of M(CO)2, in the gas", "The ions of Mn(CO)ₙ, in the gas"], "method": {"structure": "The lowest form found of the neutral, a quartet, from starts that the learned potential OrbMol-v2 proposed. It was relaxed in ωB97X-D3(BJ), in PySCF.", "cross_section": "The binary-encounter-Bethe (BEB) model of Kim and Rudd (Phys. Rev. A 50, 3954), a formula with no fitted constant, on the binding and kinetic energies of Hartree–Fock orbitals from PySCF 2.15.1. Those are in def2-TZVP. The level with the largest share (90%) of the orbital that ωB97X-D3(BJ)'s ion lacks is moved to ωB97M-V's vertical ionisation energy, as is any that lies above that, and the others keep Hartree–Fock's energies, which are often too deep. The rates depend strongly on those levels, so they're rougher than the peak. It's the total over all the ions that a collision gives, but leaves out excitation followed by autoionisation. Orbitals of like energies are listed together. Atoms beyond Ne have that basis uncontracted, and SBKJC core potentials, after Huo and Kim (Chem. Phys. Lett. 319, 576). Ionisation from those cores is left out.", "on_G₀W₀'s_levels": "The same sum, on ωB97X-D3(BJ)'s orbitals in that basis, with their binding energies from PySCF's G₀W₀ (density-fitted, by analytic continuation), and with no level moved. Each estimates a band of the photoelectron spectrum, without spin–orbit coupling, though beyond about 20 eV a real band often breaks up into satellites. Levels that DFT puts deeper than 40 eV only keep DFT's energies, and are marked so. A level's make-up is Löwdin's, in the free atoms' orbitals. Each spin has levels of its own, which only roughly stand for the ion's multiplets.", "dipole_and_polarisability": "ωB97M-V without its VV10 term, in PySCF, with all electrons in x2c-TZVPPall and diffuse functions. The polarisability is the electronic part alone, from the dipole in small static fields."}, "checks_against_measurements": ["On 1 measured peak cross section of a transition metal's compound, BEB on Hartree–Fock's levels is off by 0.30 Å² (2.0%), but that is too few to judge. BEB on G₀W₀'s levels is off by 9.7%.", "The rates, and the cross sections away from the peak, aren't checked.", "On 23 measured first photoelectron bands of transition metals' compounds (mostly closed shells), G₀W₀ is off by a mean of 0.25 eV (2.6%) and at most 0.7 eV, which passes the limit of 5% that was set beforehand. Their deeper levels aren't checked.", "On 16 measured polarisabilities (of hydrides, halides, three metallocenes and OsO4), ωB97M-V is off by a mean of 0.31 Å³ (3.6%), which passes the limit of 6% that was set beforehand, as do its trends. It had no case like this one, so this counts as unchecked."], "doubts": ["Some of these results are doubtful; see the notes after them."], "vertical_ionisation_energy_eV": {"ωB97M-V": 6.62, "PBE0-D3(BJ)": 7.0, "r²SCAN-D4": 7.42, "B2GP-PLYP-D3(BJ)": 6.86, "CCSD(T)": 6.81}, "Hartree–Fock_orbitals_[binding_eV,kinetic_eV,electrons]": [[5.4, 56.0, 2, "moved to the ionisation energy"], [11.9, 107.1, 1], [14.3, 137.0, 2], [15.4, 47.7, 1], [15.5, 169.2, 2], [15.8, 50.8, 2], [16.3, 77.7, 2], [16.4, 50.7, 1], [17.2, 53.9, 4], [17.7, 50.3, 1], [18.2, 76.2, 1], [20.6, 69.6, 1], [21.3, 68.3, 2], [21.7, 64.3, 1], [40.0, 77.3, 4], [60.5, 91.4, 3], [72.8, 94.0, 3], [99.1, 50.2, 1], [109.5, 51.0, 1], [308.3, 436.1, 4], [561.1, 794.4, 4]], "BEB_cross_section_Å²": {"8 eV": 0.324, "10 eV": 0.783, "12 eV": 1.17, "15 eV": 1.69, "20 eV": 3.01, "30 eV": 5.58, "50 eV": 7.99, "70 eV": 8.8, "100 eV": 9.0, "200 eV": 7.8, "500 eV": 4.98, "1000 eV": 3.14}, "its_peak": {"eV": 92, "Å²": 9.01}, "BEB_rate_coefficient_for_Maxwellian_electrons_m³_per_s": {"kT = 2 eV": {"value": 8.2e-16, "with_the_methods'_highest_and_lowest_ionisation_energies": [4.7e-16, 8.2e-16]}, "kT = 3 eV": {"value": 3.5e-15, "with_the_methods'_highest_and_lowest_ionisation_energies": [2.4e-15, 3.5e-15]}, "kT = 5 eV": {"value": 1.5e-14, "with_the_methods'_highest_and_lowest_ionisation_energies": [1.2e-14, 1.5e-14]}, "kT = 10 eV": {"value": 6.1e-14, "with_the_methods'_highest_and_lowest_ionisation_energies": [5.4e-14, 6.1e-14]}}, "on_G₀W₀'s_levels": {"G₀W₀_levels_[binding_eV,kinetic_eV,electrons,make-up]": [[6.4, 99.1, 2, "65% Mn 3d"], [7.9, 105.4, 1, "62% Mn 3d, 34% Mn 4s"], [8.3, 137.7, 2, "85% Mn 3d"], [9.0, 163.4, 2, "100% Mn 3d"], [13.9, 50.8, 2, "44% C 2s, 32% C 2p"], [15.2, 53.8, 9, "63% O 2p, 29% C 2p"], [15.4, 60.9, 1, "31% O 2p, 22% C 2p"], [18.4, 68.6, 4, "50% O 2p, 22% C 2s"], [34.1, 78.6, 4, "58% O 2s"], [54.4, 91.7, 3, "99% Mn 3p", "DFT's"], [58.5, 93.1, 3, "99% Mn 3p", "DFT's"], [87.1, 50.1, 1, "97% Mn 3s", "DFT's"], [91.0, 50.6, 1, "97% Mn 3s", "DFT's"], [282.3, 435.4, 4, "100% C 1s", "DFT's"], [524.9, 793.7, 4, "100% O 1s", "DFT's"]], "BEB_cross_section_Å²": {"8 eV": 0.261, "10 eV": 0.832, "12 eV": 1.42, "15 eV": 2.22, "20 eV": 4.25, "30 eV": 7.36, "50 eV": 10.2, "70 eV": 11.2, "100 eV": 11.4, "200 eV": 9.85, "500 eV": 6.29, "1000 eV": 3.95}, "its_peak": {"eV": 92, "Å²": 11.4}, "BEB_rate_coefficient_for_Maxwellian_electrons_m³_per_s": {"kT = 2 eV": 9.1e-16, "kT = 3 eV": 4.3e-15, "kT = 5 eV": 1.9e-14, "kT = 10 eV": 8.1e-14}, "agreement": "Its first level, at 6.38 eV, is 4% below ωB97M-V's vertical ionisation energy. Its peak is 26% above that on Hartree–Fock's levels, and its rate at kT = 3 eV is 21% above theirs."}, "in_ωB97M-V": {"dipole_moment_D": 0.0, "mean_polarisability_Å³": 13.2}, "atoms_in_ωB97X-D3(BJ)_Å": "Mn 0.000 0.000 0.000; C -1.047 -1.503 -0.382; O -1.687 -2.423 -0.617; C 1.047 1.503 0.383; O 1.687 2.423 0.618", "notes_on_the_results": {"doubts": ["In the reference determinant of CCSD(T), Mn(CO)2 is a mixture of spins (⟨S²⟩ is 4.17, against 3.75 for a pure quartet), which makes CCSD(T) and B2GP-PLYP-D3(BJ) less sure."]}, "run_times": ["ωB97X-D3(BJ) relaxations of a neutral species, with its vibrations, and its single points in four functionals and with spin–orbit coupling, and its ions at that structure, its Hartree–Fock orbitals and its dipole in small fields, in PySCF (5 atoms): 963 s on 4 vCPUs (AMD EPYC).", "ωB97X-D3(BJ) single points of a neutral and its cation, with the neutral's Hartree–Fock orbitals and G0W0 levels, in PySCF (5 atoms): 81 s on 4 vCPUs (AMD EPYC)."]}